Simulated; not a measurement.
{"layers_of": "HCOO", "formula": "CHO2", "series": "Only the coverage changes.", "face": "W(110)", "about": "Part of a network of reactions for the thermal atomic layer deposition of W on itself. The slab was cut from the crystal at rev-vdW-DF2's lattice (a = 3.172 Å), and is 6.7 Å thick, with its lowest 50% of atoms held. In rev-vdW-DF2's tests of this slab with Cl, CO and an adatom, a finer k-mesh than the energies' moved an energy of adsorption by up to 0.04 eV (2.1%), a wider cell (where the site was the same) by 0.010 eV (0.5%), and more held layers by 0.02 eV (0.8%), where the percentages are of those energies' mean size.", "method": "Plane-wave PAW DFT in our DFT code. rev-vdW-DF2 made the structures and vibrations, from starts that learned potentials proposed, and r²SCAN+rVV10, optB88-vdW and RPBE are single points on those structures. optB88-vdW is close kin to rev-vdW-DF2, so their agreement shows little. RPBE has no dispersion, so it binds large fragments too weakly, to the slab and to each other. A star marks what is adsorbed. Energies are electronic, with no zero-point energy unless they say so. PET-MAD ran with D3 dispersion. The slab is W64, with its lowest 32 atoms held, in a cell of 1.14 nm² by 25 Å, with a dipole correction. Its k-mesh is 3×3 for structures and 3×3 for energies, which are extrapolated from a Gaussian smearing of 0.2 eV. Each energy had a search for lower electronic states. rev-vdW-DF2's also tested for a magnet, and the other methods have spin only where it found one. Each layer is the lowest that was found with every copy whole and touching the slab, and with no atom of the slab over about 1.8 Å from its site. It has to repeat with the cell, so an order that doesn't fit is missed. Copies may not come within bonding distance, of about 1.25 single bonds, except by metal, Si or B atoms, or as bare P. Nothing here tests a layer against breaking up, or against a compound of the film.", "known_errors": ["Against 9 binding energies of H, O and small molecules on Ru, Rh and Ir, derived from measurements, the mean absolute error was 0.33 eV (29% of the mean size) in rev-vdW-DF2, 0.49 (43%) in r²SCAN+rVV10, 0.33 (29%) in optB88-vdW and 0.29 (25%) in RPBE. In rev-vdW-DF2, all of them were too strong. RPBE's error is mostly that of NH₃ and two alkanes, which it binds too weakly or not at all. In rev-vdW-DF2, 7 differences between them of over 0.2 eV (0.61 on average) were 25% off, and 100% had the right sign. So rev-vdW-DF2 missed our pass mark (0.2 eV and 25%, with differences under 50% off and 85% right in sign). Trends between faces are barely tested. No measured case had a halogen, a precursor or a large ligand, or was on Mo or a compound.", "Against the 7 densest layers seen in vacuum on Ru and Rh, the mean absolute error was 0.10 of a layer (17% of the mean size) in rev-vdW-DF2, 0.14 (23%) in r²SCAN+rVV10, 0.10 (17%) in optB88-vdW and 0.08 (14%) in RPBE. Ours end where one more molecule binds by under 30 kT, partly at assumed temperatures, and Cl's and Br's were 56% and 31% too dense in rev-vdW-DF2, though slow sticking may limit the measured ones. Against 2 measured falls of binding with coverage on Ru, the mean absolute error was 0.18 eV (41% of the mean size) in rev-vdW-DF2, 0.15 (34%) in r²SCAN+rVV10, 0.18 (40%) in optB88-vdW and 0.07 (16%) in RPBE. So rev-vdW-DF2 met our pass mark (20% in the layers, and 0.2 eV and 50% in the falls). No measured case was of a large ligand, or on Mo or a compound.", "For 42 random fragments and faces, a search twice as long from another seed differed by 0.010 eV a copy on average over 216 counts (4% of their mean change with coverage), and 0.24 at worst, where no atom of the slab had moved by over 0.8 Å. Where one had, it was 0.037 eV a copy on average over 69 counts (11% of their mean change with coverage), and 0.23 at worst.", "In 54 random cases with no spin in the narrower cells, VASP's r²SCAN+rVV10 gave the changes in a copy's mean energy with coverage within 0.011 eV of this program's on average (2.4% of their mean size), and 0.05 eV at worst."], "search": "At each count the learned potential PET-MAD began 80 to 128 relaxations, of ordered and random arrangements and of changes to the lowest. Another learned potential also ranked the lowest, with short anneals. DFT relaxed up to 5 of each count, and a lower one may exist.", "reaction": "2 H2O(g) + CH4(g) → HCOO* + 3.5 H2(g)", "how_to_read": "A further copy's energy is the mean for those added since the row before. Structures have z from the clean slab's highest atom, and leave out H. Distances between copies leave out H. Only the last listed copy vibrates, with everything else still, and it needn't be a typical one.", "clean_face_in_rev-vdW-DF2": {"sides_Å": [[10.99, 0.0], [-3.66, 10.36]], "repeats_of_its_smallest_cell": 16, "work_function_eV": 5.02, "highest_atoms_Å": "W 0.00 0.00 -2.17; W -0.92 2.59 -2.17; W -1.83 5.18 -2.17; W -2.75 7.77 -2.17; W 2.75 0.00 -2.17; W 1.83 2.59 -2.17; W 0.92 5.18 -2.17; W 0.00 7.77 -2.17; W 5.49 0.00 -2.17; W 4.58 2.59 -2.17; W 3.66 5.18 -2.17; W 2.75 7.77 -2.17; W 8.24 0.00 -2.17; W 7.32 2.59 -2.17; W 6.41 5.18 -2.17; W 5.49 7.77 -2.17; W 0.92 1.30 0.00; W 0.00 3.88 0.00; W -0.92 6.47 0.00; W -1.83 9.06 0.00; W 3.66 1.30 0.00; W 2.75 3.88 0.00; W 1.83 6.47 0.00; W 0.92 9.06 0.00; W 6.41 1.29 0.00; W 5.49 3.89 0.00; W 4.58 6.47 0.00; W 3.66 9.06 0.00; W 9.16 1.29 0.00; W 8.24 3.88 0.00; W 7.32 6.47 0.00; W 6.41 9.06 0.00"}, "layers": [{"copies": 1, "per_nm²": 0.9, "each_further_copy_eV": {"rev-vdW-DF2": -0.2, "r²SCAN+rVV10": -0.21, "optB88-vdW": -0.29, "RPBE": 0.98, "range": "1.27 eV, 302% of their mean size (0.09 eV without RPBE)", "signs": "differ, but only by RPBE's"}, "in_rev-vdW-DF2": {"copies_by_their_bonds": {"C to 2 W; O to 2 W (×2)": 1}, "bonds_to_the_slab_Å": {"C–W": "2.23 to 2.66", "O–W": "2.06 to 2.19"}, "mean_bader_charge_e": -1.55, "work_function_eV": 4.92, "largest_move_of_a_slab_atom_Å": 0.16, "the_last_copy's_wavenumbers_cm-1": "151 234 298 424 430 480 669 766 852 1123 1197 2951", "structure_Å": "O -0.31 5.37 1.64; C 1.12 5.47 1.83; O 1.50 4.08 1.64"}}, {"copies": 3, "per_nm²": 2.6, "each_further_copy_eV": {"rev-vdW-DF2": -0.21, "r²SCAN+rVV10": -0.22, "optB88-vdW": -0.27, "RPBE": 0.95, "range": "1.22 eV, 296% of their mean size (0.06 eV without RPBE)", "signs": "differ, but only by RPBE's"}, "mean_of_all_copies_eV": {"rev-vdW-DF2": -0.21, "r²SCAN+rVV10": -0.21, "optB88-vdW": -0.28, "RPBE": 0.96}, "in_rev-vdW-DF2": {"copies_by_their_bonds": {"C to 1 W; O to 2 W (×2)": 2, "C to 2 W; O to 2 W (×2)": 1}, "bonds_to_the_slab_Å": {"C–W": "2.20 to 2.68", "O–W": "2.13 to 2.18"}, "to_the_nearest_other_copy_Å": "3.62 to 4.24", "mean_bader_charge_e": -1.39, "work_function_eV": 4.42, "largest_move_of_a_slab_atom_Å": 0.15, "the_last_copy_is_bonded": "C to 2 W; O to 2 W (×2)", "the_last_copy's_wavenumbers_cm-1": "151 231 265 379 397 500 585 840 1004 1067 1274 3023", "structure_Å": "O 9.59 4.03 1.67; C 8.53 4.89 1.91; O 8.78 6.24 1.68; O 4.01 4.06 1.66; C 4.32 5.40 1.91; O 3.31 6.31 1.67; O 9.82 -0.06 1.65; C 10.96 0.69 1.89; O 12.17 0.05 1.67"}}, {"copies": 4, "per_nm²": 3.5, "each_further_copy_eV": {"rev-vdW-DF2": 0.09, "r²SCAN+rVV10": 0.44, "optB88-vdW": -0.32, "RPBE": 0.52, "range": "0.84 eV, 245% of their mean size (0.76 eV without RPBE)", "signs": "differ"}, "mean_of_all_copies_eV": {"rev-vdW-DF2": -0.13, "r²SCAN+rVV10": -0.05, "optB88-vdW": -0.29, "RPBE": 0.85}, "in_rev-vdW-DF2": {"copies_by_their_bonds": {"O to 1 W (×2)": 4}, "bonds_to_the_slab_Å": {"O–W": "2.09 to 2.12"}, "to_the_nearest_other_copy_Å": "2.85 to 2.87", "mean_bader_charge_e": -0.7, "work_function_eV": 3.77, "largest_move_of_a_slab_atom_Å": 0.1, "the_last_copy's_wavenumbers_cm-1": "98 169 180 327 328 368 737 917 1296 1323 1488 2981", "structure_Å": "O -0.12 4.11 2.14; C -0.49 5.17 2.75; O -0.78 6.26 2.17; O 8.01 3.93 2.13; C 6.90 3.87 2.75; O 5.77 3.78 2.18; O 11.64 1.31 2.16; C 10.52 1.30 2.75; O 9.40 1.27 2.15; O 6.66 8.86 2.16; C 6.92 7.76 2.75; O 7.14 6.66 2.15"}}, {"copies": 6, "per_nm²": 5.3, "each_further_copy_eV": {"rev-vdW-DF2": -0.31, "r²SCAN+rVV10": -0.28, "optB88-vdW": -0.49, "RPBE": 0.79, "range": "1.28 eV, 274% of their mean size (0.21 eV without RPBE)", "signs": "differ, but only by RPBE's"}, "mean_of_all_copies_eV": {"rev-vdW-DF2": -0.19, "r²SCAN+rVV10": -0.13, "optB88-vdW": -0.35, "RPBE": 0.83}, "in_rev-vdW-DF2": {"copies_by_their_bonds": {"O to 1 W (×2)": 6}, "bonds_to_the_slab_Å": {"O–W": "2.09 to 2.12"}, "to_the_nearest_other_copy_Å": "2.85 to 2.88", "mean_bader_charge_e": -0.7, "work_function_eV": 3.39, "largest_move_of_a_slab_atom_Å": 0.09, "the_last_copy's_wavenumbers_cm-1": "137 175 214 346 354 378 732 916 1293 1322 1479 2992", "structure_Å": "O 1.05 8.85 2.14; C 1.39 7.78 2.73; O 1.66 6.69 2.14; O 6.15 1.33 2.13; C 5.03 1.31 2.73; O 3.90 1.26 2.15; O 9.04 1.52 2.13; C 8.68 2.58 2.73; O 8.34 3.66 2.15; O 2.52 3.93 2.13; C 1.40 3.86 2.73; O 0.28 3.76 2.14; O 5.36 4.09 2.13; C 5.05 5.16 2.73; O 4.77 6.26 2.14; O 3.90 9.03 2.13; C 5.02 9.05 2.73; O 6.15 9.08 2.16"}}, {"copies": 8, "per_nm²": 7.0, "each_further_copy_eV": {"rev-vdW-DF2": -0.51, "r²SCAN+rVV10": -0.48, "optB88-vdW": -0.68, "RPBE": 0.77, "range": "1.45 eV, 238% of their mean size (0.20 eV without RPBE)", "signs": "differ, but only by RPBE's"}, "mean_of_all_copies_eV": {"rev-vdW-DF2": -0.27, "r²SCAN+rVV10": -0.21, "optB88-vdW": -0.44, "RPBE": 0.82}, "in_rev-vdW-DF2": {"copies_by_their_bonds": {"O to 1 W (×2)": 8}, "bonds_to_the_slab_Å": {"O–W": "2.10"}, "to_the_nearest_other_copy_Å": "2.88", "mean_bader_charge_e": -0.69, "work_function_eV": 3.16, "largest_move_of_a_slab_atom_Å": 0.04, "the_last_copy's_wavenumbers_cm-1": "145 187 225 347 350 381 735 914 1297 1323 1487 2982", "structure_Å": "O 2.50 3.93 2.12; C 1.38 3.88 2.71; O 0.25 3.84 2.12; O 7.58 6.43 2.12; C 8.70 6.47 2.71; O 9.82 6.52 2.12; O 3.92 9.02 2.12; C 5.04 9.06 2.71; O 6.16 9.11 2.12; O 9.03 1.52 2.12; C 8.70 2.59 2.71; O 8.37 3.66 2.12; O 1.04 8.84 2.12; C 1.37 7.77 2.71; O 1.71 6.69 2.12; O 5.37 4.11 2.12; C 5.04 5.18 2.71; O 4.70 6.25 2.12; O -1.95 9.29 2.12; C -2.29 10.36 2.71; O -2.62 11.43 2.12; O 3.92 1.25 2.12; C 5.04 1.29 2.71; O 6.16 1.34 2.12"}}, {"copies": 9, "per_nm²": 7.9, "each_further_copy_eV": {"rev-vdW-DF2": 2.4, "r²SCAN+rVV10": 2.6, "optB88-vdW": 2.18, "RPBE": 3.42, "range": "1.24 eV, 47% of their mean size (0.42 eV without RPBE)", "signs": "agree"}, "mean_of_all_copies_eV": {"rev-vdW-DF2": 0.03, "r²SCAN+rVV10": 0.1, "optB88-vdW": -0.15, "RPBE": 1.1}, "in_rev-vdW-DF2": {"copies_by_their_bonds": {"O to 1 W (×2)": 7, "O to 1 W": 2}, "bonds_to_the_slab_Å": {"O–W": "1.97 to 2.09"}, "to_the_nearest_other_copy_Å": "2.68 to 2.83", "mean_bader_charge_e": -0.65, "work_function_eV": 4.49, "largest_move_of_a_slab_atom_Å": 0.12, "the_last_copy_is_bonded": "O to 1 W", "the_last_copy's_wavenumbers_cm-1": "68 131 178 235 286 313 735 1011 1109 1341 1645 2982", "structure_Å": "O 3.92 1.25 2.10; C 5.04 1.29 2.70; O 6.16 1.34 2.10; O 3.92 9.03 2.10; C 5.03 9.08 2.70; O 6.15 9.13 2.10; O 1.11 8.86 2.09; C 1.51 7.81 2.68; O 1.83 6.74 2.08; O 9.03 1.48 2.10; C 8.65 2.53 2.70; O 8.31 3.60 2.11; O -0.84 6.57 2.09; C -0.97 5.97 3.27; O -0.34 6.30 4.26; O -1.90 9.35 2.11; C -2.24 10.42 2.70; O -2.62 11.47 2.10; O 4.58 6.21 2.08; C 4.90 5.14 2.68; O 5.29 4.09 2.09; O 0.26 3.82 2.10; C 1.38 3.87 2.70; O 2.49 3.92 2.10; O 6.75 6.64 4.26; C 7.38 6.97 3.27; O 7.25 6.38 2.09"}}, {"copies": 10, "per_nm²": 8.8, "each_further_copy_eV": {"rev-vdW-DF2": 2.69, "r²SCAN+rVV10": 2.9, "optB88-vdW": 2.46, "RPBE": 3.74, "range": "1.28 eV, 43% of their mean size (0.44 eV without RPBE)", "signs": "agree"}, "mean_of_all_copies_eV": {"rev-vdW-DF2": 0.29, "r²SCAN+rVV10": 0.38, "optB88-vdW": 0.11, "RPBE": 1.37}, "in_rev-vdW-DF2": {"copies_by_their_bonds": {"O to 1 W (×2)": 6, "O to 1 W": 4}, "bonds_to_the_slab_Å": {"O–W": "1.93 to 2.09"}, "to_the_nearest_other_copy_Å": "2.70 to 2.73", "mean_bader_charge_e": -0.62, "work_function_eV": 5.3, "largest_move_of_a_slab_atom_Å": 0.14, "the_last_copy_is_bonded": "O to 1 W", "the_last_copy's_wavenumbers_cm-1": "104 134 180 196 278 328 724 1006 1076 1341 1659 2962", "structure_Å": "O 9.03 1.50 2.09; C 8.68 2.56 2.69; O 8.37 3.63 2.08; O 2.52 3.80 2.09; C 1.40 3.73 2.68; O 0.29 3.75 2.07; O 3.89 9.15 2.09; C 5.01 9.22 2.68; O 6.12 9.20 2.07; O -0.08 5.89 4.16; C -0.91 5.85 3.28; O -0.77 6.48 2.10; O 0.18 9.51 4.13; C 0.71 8.75 3.34; O 0.94 9.05 2.06; O -1.96 9.32 2.08; C -2.27 10.39 2.69; O -2.62 11.45 2.09; O 6.23 3.44 4.13; C 5.70 4.20 3.34; O 5.47 3.90 2.06; O 3.92 1.34 2.07; C 5.04 1.30 2.67; O 6.15 1.26 2.06; O 2.09 6.47 2.06; C 3.20 6.47 2.66; O 4.32 6.48 2.06; O 6.49 7.06 4.16; C 7.32 7.10 3.28; O 7.18 6.47 2.10"}}, {"copies": 11, "per_nm²": 9.7, "each_further_copy_eV": {"rev-vdW-DF2": 3.48, "r²SCAN+rVV10": 3.55, "optB88-vdW": 3.33, "RPBE": 5.12, "range": "1.79 eV, 46% of their mean size (0.22 eV without RPBE)", "signs": "agree"}, "mean_of_all_copies_eV": {"rev-vdW-DF2": 0.58, "r²SCAN+rVV10": 0.67, "optB88-vdW": 0.41, "RPBE": 1.71}, "in_rev-vdW-DF2": {"copies_by_their_bonds": {"O to 1 W (×2)": 4, "O to 1 W": 3, "O to 2 W": 3, "O to 1 W; O to 2 W": 1}, "bonds_to_the_slab_Å": {"O–W": "1.94 to 2.21"}, "to_the_nearest_other_copy_Å": "2.36 to 2.75", "mean_bader_charge_e": -0.63, "work_function_eV": 5.58, "largest_move_of_a_slab_atom_Å": 0.12, "the_last_copy_is_bonded": "O to 1 W (×2)", "the_last_copy's_wavenumbers_cm-1": "181 183 248 352 370 389 735 938 1300 1330 1477 3005", "structure_Å": "O 1.02 6.22 4.15; C 1.73 6.78 3.33; O 1.77 6.40 2.04; O 4.19 1.88 4.16; C 3.38 1.49 3.33; O 3.68 1.29 2.06; O 7.14 -0.81 3.78; C 6.53 -0.08 3.04; O 6.80 -0.02 1.69; O 7.14 6.48 2.06; C 7.46 6.84 3.31; O 7.31 6.08 4.26; O -2.27 4.23 2.05; C -1.57 5.12 2.65; O -1.06 6.13 2.08; O 4.25 7.87 1.76; C 5.20 8.33 2.55; O 6.13 9.04 2.10; O 0.29 3.80 2.05; C 1.39 3.81 2.67; O 2.51 3.79 2.07; O 4.28 5.91 3.74; C 4.54 4.98 3.02; O 4.83 5.11 1.69; O 9.40 1.33 2.04; C 10.49 1.22 2.67; O 11.63 1.15 2.09; O 6.27 2.73 1.73; C 6.80 3.00 2.99; O 7.31 2.17 3.68; O -1.60 8.96 2.11; C -0.48 8.92 2.70; O 0.63 8.96 2.09"}}, {"copies": 12, "per_nm²": 10.5, "each_further_copy_eV": {"rev-vdW-DF2": 3.65, "r²SCAN+rVV10": 3.62, "optB88-vdW": 3.49, "RPBE": 5.29, "range": "1.80 eV, 45% of their mean size (0.16 eV without RPBE)", "signs": "agree"}, "mean_of_all_copies_eV": {"rev-vdW-DF2": 0.84, "r²SCAN+rVV10": 0.91, "optB88-vdW": 0.66, "RPBE": 2.01}, "in_rev-vdW-DF2": {"copies_by_their_bonds": {"O to 1 W": 4, "O to 2 W": 3, "O to 1 W (×2)": 3, "O to 1 W; O to 3 W": 1, "O to 1 W; O to 2 W": 1}, "bonds_to_the_slab_Å": {"O–W": "1.94 to 2.35"}, "to_the_nearest_other_copy_Å": "2.25 to 2.69", "mean_bader_charge_e": -0.63, "work_function_eV": 5.85, "largest_move_of_a_slab_atom_Å": 0.16, "the_last_copy_is_bonded": "O to 1 W (×2)", "the_last_copy's_wavenumbers_cm-1": "196 250 257 330 389 463 758 945 1323 1342 1489 3073", "structure_Å": "O 1.01 6.05 4.13; C 1.69 6.65 3.32; O 1.71 6.34 2.02; O 3.51 0.46 4.15; C 3.53 1.41 3.39; O 3.82 1.34 2.10; O 0.46 -0.36 1.25; C 0.70 0.20 2.45; O 1.15 1.34 2.33; O 7.14 -0.91 3.74; C 6.49 -0.19 3.01; O 6.79 -0.04 1.69; O 7.16 6.50 2.05; C 7.42 6.82 3.32; O 7.18 6.06 4.24; O -2.32 4.24 2.06; C -1.60 5.12 2.64; O -1.05 6.10 2.06; O 4.02 7.76 1.76; C 4.94 8.19 2.60; O 5.87 8.90 2.18; O 0.26 3.76 2.04; C 1.37 3.79 2.65; O 2.48 3.81 2.03; O 4.15 5.77 3.77; C 4.47 4.91 2.99; O 4.84 5.12 1.70; O 9.24 1.37 2.06; C 9.39 1.63 3.37; O 9.77 0.81 4.18; O 6.28 2.77 1.69; C 6.60 3.07 2.99; O 6.78 2.23 3.83; O -1.36 8.74 2.17; C -0.22 8.71 2.72; O 0.85 8.90 2.06"}}, {"copies": 13, "per_nm²": 11.4, "each_further_copy_eV": {"rev-vdW-DF2": 5.17, "r²SCAN+rVV10": 5.2, "optB88-vdW": 5.08, "RPBE": 7.09, "range": "2.01 eV, 36% of their mean size (0.12 eV without RPBE)", "signs": "agree"}, "mean_of_all_copies_eV": {"rev-vdW-DF2": 1.17, "r²SCAN+rVV10": 1.24, "optB88-vdW": 1.0, "RPBE": 2.4}, "in_rev-vdW-DF2": {"copies_by_their_bonds": {"O to 1 W": 4, "O to 2 W": 3, "O to 1 W (×2)": 3, "O to 3 W": 2, "C to 1 W; O to 2 W; O to 3 W": 1}, "bonds_to_the_slab_Å": {"C–W": "2.12", "O–W": "1.96 to 2.43"}, "to_the_nearest_other_copy_Å": "2.27 to 2.60", "mean_bader_charge_e": -0.67, "work_function_eV": 5.96, "largest_move_of_a_slab_atom_Å": 0.36, "the_last_copy_is_bonded": "O to 1 W (×2)", "the_last_copy's_wavenumbers_cm-1": "183 232 265 369 443 467 774 978 1313 1351 1550 3041", "structure_Å": "O 1.05 5.54 4.05; C 1.37 6.46 3.33; O 1.71 6.35 2.05; O 2.83 0.81 3.74; C 3.80 1.46 3.38; O 4.25 1.63 2.14; O 0.38 -0.83 1.57; C 0.86 0.47 1.77; O 2.17 0.39 1.20; O 5.90 -0.87 3.82; C 6.21 0.06 3.12; O 6.49 -0.01 1.77; O 7.21 6.61 2.05; C 7.51 6.93 3.32; O 7.63 6.09 4.18; O -2.24 4.32 2.08; C -1.46 5.14 2.65; O -0.88 6.06 2.03; O 4.09 7.64 1.77; C 4.21 7.61 3.16; O 5.27 7.64 3.72; O 4.74 10.36 3.73; C 5.50 9.93 2.93; O 5.23 9.91 1.50; O 0.33 3.66 2.00; C 1.43 3.56 2.61; O 2.53 3.67 1.98; O 3.86 5.42 3.75; C 4.37 4.69 2.94; O 4.77 5.05 1.70; O 9.40 1.88 2.23; C 9.71 2.21 3.49; O 10.70 1.82 4.08; O 6.65 2.99 1.52; C 6.75 3.49 2.85; O 6.85 2.78 3.81; O -1.42 8.39 2.20; C -0.33 8.77 2.69; O 0.63 9.13 1.95"}}], "denser_layers": "With 14 copies PET-MAD's relaxations left no such layer: two copies came within bonding distance (61 starts); a copy rose out of contact with the slab (3 starts). DFT didn't try that count. Beyond 10 in the cell further copies bind over 3.5 eV more weakly than a lone one in rev-vdW-DF2, so those rows are forced packings. A real layer may saturate well before that.", "unevenness": "In rev-vdW-DF2 these counts lie above patches of a thinner and a denser layer: 3 (0.19 eV a cell), 4 (0.56 eV a cell), 6 (0.47 eV a cell). Either the copies gather into islands, or the cell or the search missed a lower arrangement.", "whether_the_methods_agree_on_further_copies": {"margin_eV": 0.05, "on_each_member's_sign": {"agree": 5, "disagree": 5}, "on_each_pair's_order": {"agree": 39, "disagree": 4, "too_close_to_tell": 2}}, "run_times": ["a search for a fragment's layers with the learned potential PET-MAD (128 atoms): 5,845 s on 16 vCPUs (Intel Xeon).", "anneals by molecular dynamics, and relaxations with a learned potential, and not DFT, 10 runs (68 to 116 atoms): 39 to 134 s each on one shared H100.", "relaxations with a learned potential, and not DFT, 10 runs (68 to 116 atoms): 2 to 3 s each on one shared H100.", "rev-vdW-DF2 relaxation of a slab in our DFT code, 41 runs (64 to 116 atoms): 66 to 971 s each on 16 vCPUs (AMD EPYC, Intel Xeon).", "rev-vdW-DF2 single point on a slab in our DFT code, with a search for lower electronic states, 12 runs (64 to 116 atoms): 122 to 775 s each on 16 vCPUs (AMD EPYC, Intel Xeon).", "r²SCAN+rVV10 single point on a slab in our DFT code, with a search for lower electronic states, 11 runs (64 to 116 atoms): 139 to 528 s each on 16 vCPUs (AMD EPYC, Intel Xeon).", "optB88-vdW single point on a slab in our DFT code, with a search for lower electronic states, 11 runs (64 to 116 atoms): 45 to 240 s each on 16 vCPUs (AMD EPYC, Intel Xeon).", "RPBE single point on a slab in our DFT code, with a search for lower electronic states, 11 runs (64 to 116 atoms): 29 to 173 s each on 16 vCPUs (AMD EPYC, Intel Xeon).", "rev-vdW-DF2 force constants of an adsorbate by finite differences in our DFT code, 10 runs (68 to 116 atoms): 647 to 2,509 s each on 16 vCPUs (AMD EPYC, Intel Xeon)."]}